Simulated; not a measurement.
{"formula": "Ca3LaY2Te6", "space_group": "C2/m", "property": "Bader charges", "method": {"name": "r²SCAN+rVV10, with Bader's analysis of the density", "program": "our DFT code", "known_error": "In our tests on over 100 crystals, our DFT code's and VASP's mean charges of an element differed by 0.01 e in the median, and by about 0.3 e at most, in perchlorates, where our DFT code's match a calculation with all the electrons."}, "notes": ["A Bader charge is not an oxidation state: in a salt it's usually smaller, and in an alloy it also counts how the atoms share the space.", "Our own script averages the atoms' charges, and gives any maximum of the density on a bond between two like atoms of a non-metal or metalloid to those atoms.", "Electrons between the atoms, as in an electride, count as an atom's unless the density has a maximum there.", "The values leave out spin–orbit coupling."], "values": {"mean_charges_e": {"Ca": 1.42, "La": 1.51, "Y": 1.7, "Te": -1.53}, "mean_basin_volumes_Å3": {"Ca": 14.6, "La": 24.3, "Y": 17.6, "Te": 44.7}}, "structure": {"cell": {"a": 7.651, "b": 13.241, "c": 7.766, "beta": 109.32}, "sites": [["Ca", "2a", 0, 0, 0], ["Ca", "4g", 0, 0.3374, 0], ["La", "2d", 0, 0.5, 0.5], ["Y", "4h", 0, 0.1675, 0.5], ["Te", "4i", 0.2396, 0, 0.7492], ["Te", "8j", 0.2441, 0.1717, 0.2482]], "relaxed_in": "r²SCAN+rVV10", "starting_structure": "a calculated one from the Alexandria database"}, "ground_state": {"method": "r²SCAN+rVV10", "program": "our DFT code", "energy_above_hull_meV_per_atom": 37, "magnetic_order": "none"}, "run_times": {"this_property": ["Our DFT code, r²SCAN+rVV10 single point with Bader charges (12 atoms, 256 k-points): 25 s on 16 vCPUs (AMD EPYC)."]}}